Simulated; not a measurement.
{"formula": "Ni2GeSi", "space_group": "P2_1/m", "property": "core-level shift in X-ray photoemission", "of": {"line": "Ge 3d", "reference": "germanium, in space group 227"}, "method": {"name": "r²SCAN without spin–orbit coupling, with a core electron lifted to the Fermi level on one atom in a supercell of 32 atoms, and the valence electrons relaxed (ΔSCF). Our own script subtracts the reference crystal's result", "program": "VASP 6.6.1, with our DFT code and pydefect 0.10.1 for a charged supercell's images", "known_error": "In our tests on 43 lines of metals it missed the measured shifts by 0.3 eV on average, and Pd's and Pt's in intermetallics were about 0.6 too high."}, "notes": ["The reference is counted from its valence band's top, so the shift is higher than it would be from its Fermi level, by up to its gap. The reference's hole is corrected for its periodic images, and that is subtracted with it.", "A positive shift is a higher binding energy than the reference's. The initial-state part is from the level's depth in the ground state, and the screening part is positive where the hole is screened less well than in the reference. Satellites, vibrations and surfaces are left out.", "The level's depth is from the crystal's own cell, and the screening part from two runs of the supercell with the same settings, with the hole and without. There the hole's atom is a species of its own, and the others may have softer PAW files.", "The reference was calculated at its measured structure."], "values": {"binding_energy_from_the_fermi_level_eV": 29.05, "binding_energy_shift_eV": -0.31, "initial_state_part_eV": 0.06, "screening_part_eV": -0.36, "counted_from": "the Fermi level", "reference_counted_from": "the valence band's top"}, "structure": {"cell": {"a": 5.214, "b": 3.381, "c": 5.72, "beta": 90.08}, "sites": [["Ni", "2e", 0.001, 0.25, 0.2977], ["Ni", "2e", 0.5109, 0.25, 0.1806], ["Ge", "2e", 0.6874, 0.25, 0.588], ["Si", "2e", 0.1834, 0.25, 0.9211]], "relaxed_in": "r²SCAN", "starting_structure": "an ordered model of a disordered alloy, made by putting other elements into a structure from the Materials Project or the Crystallography Open Database and relaxing it with the learned potential PET-OMat"}, "ground_state": {"method": "r²SCAN", "program": "our DFT code", "energy_above_hull_meV_per_atom": 33, "magnetic_order": "none"}, "run_times": {"this_property": ["Our DFT code, r²SCAN DFPT permittivity and Born charges with their ground state (2 atoms, 9×9×9 k-mesh, 9×9×9 k-mesh for the density and further k-points of its own for the field's response): 6 s on 4 vCPUs (AMD EPYC).", "pydefect, image-charge correction: 3 s on 4 vCPUs (AMD EPYC).", "Its runs, timed or not, include those on its reference."]}}